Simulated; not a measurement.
{"formula": "BaAg2SiTe3S", "space_group": "Cm", "property": "large polarons", "method": {"name": "r²SCAN+rVV10, by Fröhlich's model and Feynman's solution of it, from the band masses, the Born charges and the vibrations at Γ, with the response to a field in r²SCAN", "program": "dft", "known_error": "In our tests on six simple semiconductors and halides, the electrons' coupling lay within 20% of the value that follows from measurements in five (listed by Devreese, arXiv:cond-mat/0004497) and was half of it in CuCl (whose measured phonon we took from memory), and holes, edges of d or f bands and compounds of Pb, Bi or Po weren't tested."}, "notes": ["Spin–orbit coupling is left out. Where an edge is made of the levels of Te, other than s levels, it can change that carrier's mass severalfold, and the other values change with the mass.", "Masses are in electron masses, at the polar phonons' energy from each band edge, and α is the Fröhlich coupling. The model leaves out short-range forces, which can trap a carrier whatever its α.", "Here k is in the reciprocal vectors of the cell that is given.", "The remaining notes are on the crystal's structure and ground state.", "r²SCAN+rVV10 puts Cu's and Ag's filled d levels too high, so such a compound's gap is typically 0.6 to 1.1 eV too narrow, and can close."], "caution": "Some of these results are doubtful; see the notes after them.", "structure": {"cell": {"a": 8.87, "b": 10.448, "c": 6.552, "beta": 129.08}, "sites": [["Ag", "4b", 0, 0.24, 0], ["Ba", "2a", 0.4491, 0, 0.4528], ["Si", "2a", -0.0065, 0, 0.5405], ["Te", "2a", 0.6488, 0, 0.1205], ["Te", "4b", 0.1441, 0.1975, 0.5181], ["S", "2a", 0.0182, 0, 0.8829]], "relaxed_in": "r²SCAN+rVV10", "starting_structure": "a calculated one from the Open Quantum Materials Database"}, "values": {"electron_frohlich_coupling": null, "electron_polaron_binding_meV": null, "electron_polaron_mass_m_e": null, "hole_frohlich_coupling": null, "hole_polaron_binding_meV": null, "hole_polaron_mass_m_e": null, "mean_longitudinal_polar_phonon_meV": null}, "ground_state": {"method": "r²SCAN+rVV10", "program": "dft", "energy_above_hull_meV_per_atom": 59, "magnetic_order": "none"}, "notes_on_the_results": {"notes": ["A polar vibration is so soft that the coupling depends on small errors in the forces. The lowest polar one lies at 9 cm⁻¹, and its kinetic energy is 78% Ag and 15% Te. Adding (2.5 meV)² to the square of each vibration's energy changes the coupling by more than our limit of 8%.", "ε∞ is 7.54 and ε₀ is too large to be sure of, and 1/ε∞ − 1/ε₀, as a mean over directions, is 0.0575. The longitudinal polar modes that screen most lie between 1 and 45 meV. One mean stands for them only roughly. Of all this, only ε∞ counts as a value.", "Electrons, at the zone-boundary point k = (1, 0, −0.5): the conductivity mass is 0.46, and α uses ⟨√m⟩² = 0.46. Summed over the polar modes, α is 1.69, and with a mean phonon of 10 meV the length √(ħ/2mω) is 28.3 Å. The polaron is bound by 17.8 meV, and its mass is 0.63. Another valley at Γ, 0.10 eV further from the gap, is left out. None of these numbers for the electrons counts as a value, since they rest on that soft vibration.", "Holes, at the zone-boundary point k = (1, 0, −0.5): the conductivity mass is 0.40, and α uses ⟨√m⟩² = 0.41. Summed over the polar modes, α is 1.56, and with a mean phonon of 10 meV the length √(ħ/2mω) is 30.0 Å. The polaron is bound by 16.7 meV, and its mass is 0.54. None of these numbers for the holes counts as a value, since they rest on that soft vibration.", "The lowest vibration at Γ, at 9 cm⁻¹, is too near zero to tell whether the crystal would distort.", "With so narrow a calculated gap, ε∞ and a light band's mass can be far off, and the polarons' values with them."]}, "run_times": {"this_property": ["r²SCAN+rVV10 finite-difference Γ-point phonons with their ground state, 2 runs (8 atoms): 2.1 min (105 k-points) and 5.5 min (392 k-points) on 16 vCPUs.", "r²SCAN DFPT permittivity and Born charges with their ground state (8 atoms, 105 k-points, 324-point k-mesh for the density and further k-points of its own for the field's response): 3.3 min on 16 vCPUs (Intel Xeon).", "r²SCAN+rVV10 single point with band energies (8 atoms, 105 k-points, bands at 105 k-points): 9 s on 16 vCPUs (AMD EPYC).", "r²SCAN+rVV10 single point with band energies, 3 runs (8 atoms, 105 k-points, bands at 5 k-points): 19 to 22 s each on 4 vCPUs (Intel Xeon), summing to 63 s.", "Together these used 3.0 vCPU-hours."]}}